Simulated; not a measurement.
{"formula": "Cu2HgGeS4", "space_group": "Pmn2_1", "property": "point defect", "of": {"defect": "S vacancy", "site": ["S", "2a", 0, 0.3432, 0.091]}, "method": {"name": "r²SCAN supercell at one k-point, searched from several starting structures in PBEsol, corrected for its size, and set against HSE06's band edges", "program": "VASP 6.6.1, with our DFT code for the band edges and the permittivity, and pydefect 0.10.1 for the correction", "known_error": "Seven anion vacancies' levels were 0.6 eV from measured ones on average; formation energies were 0.5 eV off for Schottky and Frenkel pairs, nearly all in halides, and a like calculation of neutral oxygen vacancies was 0.8 eV off."}, "notes": ["Charges from +2 to −2 were calculated, in a supercell of 64 atoms whose images lie 11.9 Å apart. There, at one mean-value k-point, away from Γ, VASP relaxed 14 defect structures with PBEsol, and then, with r²SCAN, the best at each charge that the defect held. A relaxation stops, often at its first step in the second functional, once it is predicted to gain under 4 meV more in the first or 8 meV in the second, and that gain is counted. One that runs out of steps may have up to 50 meV left. The size correction (after Kumagai and Oba) uses a static permittivity of 11.6 to 15.2 by axis, from our DFT code's perturbation theory with r²SCAN. That functional gives this crystal a direct gap of only 0.36 eV, so the permittivity is a rough one, from a coarse k-mesh that avoids the points of high symmetry. Of three sites it is on the one that is lowest at a charge of +2, by 0.01 and 0.18 eV in PBEsol. Its other charges were started only there, and on another site its levels may differ.", "Only the nearest neighbours are listed, so longer bonds may be left out.", "The remaining notes are on the crystal's structure and ground state.", "r²SCAN puts Cu's and Ag's filled d levels too high, so such a compound's gap is typically 0.6 to 1.1 eV too narrow, and can close."], "caution": "Some of these results are doubtful; see the notes after them.", "structure": {"cell": {"a": 7.704, "b": 6.544, "c": 6.316}, "sites": [["Cu", "4b", 0.2495, 0.1698, 0], ["Hg", "2a", 0, 0.3448, 0.4947], ["Ge", "2a", 0, 0.6776, 0.0033], ["S", "2a", 0, 0.3432, 0.091], ["S", "2a", 0, 0.7088, 0.6479], ["S", "4b", 0.2297, 0.8446, 0.1382]], "relaxed_in": "r²SCAN", "starting_structure": "a calculated one from the Materials Project"}, "values": {"host_band_gap_eV": 1.19, "stable_charges": [0, -1], "transition_levels": [{"charges": "0/-1", "above_valence_band_eV": 1.01, "below_conduction_band_eV": 0.18}], "formation_energy_with_fermi_level_at_valence_band_top_eV": {"0": 1.02, "-1": 2.03, "-2": 3.43}, "formation_energy_with_fermi_level_in_mid_gap_eV": 1.02, "growth_for_these_energies": {"favours_the_defect": "most", "chemical_potentials_from_elements_at_0_K_eV": {"S": -0.48}, "in_equilibrium_with": ["elemental Hg", "solid HgS from the Materials Project"]}, "unpaired_electrons": {"0": 0, "-1": 1}, "capture_of_a_carrier": {"charge_before": -1, "captures": "hole", "zero_phonon_line_eV": 1.01, "relaxation_energy_eV": 0.09, "mean_phonon_energy_meV": null, "huang_rhys_factor": null, "classical_barrier_to_nonradiative_capture_eV": null, "emission_peak_if_radiative_eV": 0.92, "emission_width_at_300_K_eV": 0.16}}, "ground_state": {"method": "r²SCAN", "program": "our DFT code", "energy_above_hull_meV_per_atom": 1, "magnetic_order": "none"}, "notes_on_the_results": {"notes": ["Aligned by the mean electrostatic potential, HSE06's valence-band top lies 0.65 eV below r²SCAN's, and its conduction-band bottom 0.16 eV above r²SCAN's, whose gap is 0.38 eV with the supercell's settings. These values leave out spin–orbit coupling, which narrows the ground state's gap by 0.02 eV. Unless it is said below, a deep level stays put while those edges move, so its depth changes by that edge's shift.", "At a charge of 0, one Hg atom nearby moves 1.0 Å towards the site, and then has 1 Ge at 2.70 Å and 3 S at 2.86 to 2.96 Å. At a charge of −1, with one unpaired electron and 54% of the atoms' spin on one Ge, one Hg and three S, one Hg atom nearby moves 1.9 Å towards the site, and then has 2 Cu at 2.79 Å, 1 Ge at 2.85 Å and 2 S at 3.31 Å.", "These energies put the crystal 1 meV per atom above its competing phases of other formulas, which is within the functional's error, so it is taken as level with them, which narrows the chemical potentials' range or fixes them.", "At a charge of −1 the defect can capture a hole from the valence-band top, which frees 1.01 eV. The atoms then move, by 14.6 amu^½ Å in mass-weighted distance, and give 0.09 eV to phonons, so the emission peaks at 0.92 eV. Of that relaxation, 0.05 eV is the correction for the cell's size, mostly for the ions' polarisation beyond it. The motion and its forces are only those within the cell. They relax too little within the cell for the phonons' energy to be told from noise, but by a classical estimate the band is 0.16 eV wide at half its height at 300 K. As it came, that energy is 33 meV, for a Huang–Rhys factor of 2.6, which is only for information. The two states' parabolas cross 2.4 eV up, which is the classical barrier to capture without light. Any error in HSE06's gap passes into these energies. With so little relaxation the barrier can't be told from noise either. In our tests in GaN, this method's emission peaks were 0.15 to 0.9 eV too low.", "Another form of this crystal is 2 meV per atom lower, so this one may be unstable to a distortion that this supercell can't hold."]}, "run_times": {"this_property": ["Our DFT code, r²SCAN single point (16 atoms, 36 k-points): 14 s on 4 vCPUs (AMD EPYC).", "Our DFT code, HSE06 single point with band energies (16 atoms, 54 k-points, bands at 1 k-point): 3.7 min on 16 vCPUs (AMD EPYC).", "Our DFT code, r²SCAN single point with band energies (16 atoms, 64 k-points, bands at 4 k-points): 24 s on 4 vCPUs (AMD EPYC).", "Our DFT code, r²SCAN DFPT permittivity and Born charges with their ground state (16 atoms, 36 k-points): 5.1 min on 16 vCPUs (AMD EPYC).", "Our DFT code, r²SCAN DFPT Γ-point phonons with their ground state (16 atoms, 36 k-points): 39 min on 16 vCPUs (AMD EPYC).", "pydefect, finite-size charge corrections, 14 runs: 1 to 4 s each on 4 vCPUs, summing to 37 s.", "Its runs, timed or not, include those on the perfect crystal, and any on an element, but not those behind its hull of competing phases."]}}